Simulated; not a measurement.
{"formula": "Sr3Au2Al3", "space_group": "Cmcm", "property": "plasma frequency and Fermi velocity", "method": {"name": "r²SCAN", "program": "The DFT code and BoltzTraP2 26.3.1", "known_error": "In our tests on 28 metals, its plasma frequencies missed the measured ones by 13% in the median and were mostly too high, most of all in the magnets Fe and FeSn, at 1.7 and 2.6 times the measured."}, "notes": ["BoltzTraP2 interpolated the bands from 1638 irreducible k-points. The sums over the Fermi surface are at 300 K, without spin–orbit coupling. The plasma frequency is Drude's, unscreened. All electrons are taken to have one mean free path λ, which isn't calculated. Correlations that make electrons heavier are left out."], "values": {"plasma_frequency_eV": 3.42, "rms_fermi_velocity_1e5_m_per_s": 4.45, "resistivity_times_mean_free_path_1e-16_ohm_m2": 20.8, "lowest_plasma_frequency_eV": 2.38, "highest_plasma_frequency_eV": 3.89, "resistivity_times_mean_free_path_along_best_axis_1e-16_ohm_m2": 14.8, "resistivity_times_mean_free_path_along_worst_axis_1e-16_ohm_m2": 39.2}, "structure": {"cell": {"a": 4.463, "b": 11.648, "c": 16.485}, "sites": [["Sr", "4c", 0, 0.151, 0.25], ["Sr", "8f", 0, 0.452, 0.1076], ["Au", "8f", 0, 0.2622, 0.612], ["Al", "4c", 0, 0.8512, 0.25], ["Al", "8f", 0, 0.1807, 0.0352]], "relaxed_in": "r²SCAN", "starting_structure": "a calculated one from the Alexandria database"}, "ground_state": {"method": "r²SCAN", "program": "dft", "energy_above_hull_meV_per_atom": 39, "magnetic_order": "none"}, "notes_on_the_results": {"notes": ["The plasma frequency is 3.89 eV along a, 3.79 along c and 2.38 along b, with a root mean square of 3.42. On their own k-mesh, these sums have 0.61 states per eV and atom at the Fermi level.", "The resistivity times λ is 14.8 × 10⁻¹⁶ Ω m² along a, 19.7 along c and 39.2 along b, with a harmonic mean of 20.8."]}, "run_times": {"this_property": ["r²SCAN single point with band energies, 10 runs (16 atoms, 120 k-points): from 12 s (bands at 50 k-points) to 56 s (bands at 320 k-points) on 16 vCPUs (AMD EPYC), summing to 6.2 min.", "BoltzTraP2, band interpolation and Boltzmann transport, 5 runs (16 atoms, 10 bands): from 3 s (50 irreducible k-points) to 17 s (1,638 irreducible k-points) on 4 vCPUs (AMD EPYC), summing to 34 s.", "Together these used 1.7 vCPU-hours."]}}